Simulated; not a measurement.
{"formula": "SrCa3Zn", "space_group": "Cm", "property": "magnetic moments under pressure", "method": {"name": "r²SCAN, from cells of slightly less and more volume with the shape and atoms relaxed, at 0 K", "program": "dft", "known_error": "In our tests of r²SCAN on three strongly magnetic metals, the net moment's fall with pressure was within 12% of the measured one in two of them, but three times too small in YFe₂, and in 29 crystals whose d ln m/d ln V was 1 or more, another meta-GGA found no magnetic order in half, and typically differed by a factor of two in the rest."}, "notes": ["The remaining notes are on the crystal's structure and ground state.", "r²SCAN can give a metal moments that are too large, or that the real one lacks, and can choose the wrong order."], "structure": {"cell": {"a": 13.712, "b": 4.17, "c": 14.511, "beta": 112.32}, "sites": [["Sr", "2a", 0, 0, 0], ["Sr", "2a", 0.1235, 0, 0.2915], ["Ca", "2a", 0.1271, 0, 0.6213], ["Ca", "2a", 0.2412, 0, 0.8996], ["Ca", "2a", 0.4395, 0, 0.3843], ["Ca", "2a", 0.4689, 0, 0.758], ["Ca", "2a", 0.7786, 0, 0.1423], ["Ca", "2a", 0.8074, 0, 0.5341], ["Zn", "2a", 0.4434, 0, 0.149], ["Zn", "2a", 0.7961, 0, 0.7573]], "relaxed_in": "r²SCAN", "starting_structure": "a calculated one from the Alexandria database"}, "values": {"log_moment_slope_with_log_volume": -0.39, "hydrostatic_bulk_modulus_GPa": 19.2}, "ground_state": {"method": "r²SCAN", "program": "dft", "energy_above_hull_meV_per_atom": 19, "magnetic_order": "ferromagnetic", "kind_of_order_is_decided_in_this_method": false}, "notes_on_the_results": {"notes": ["With 2% less and more volume (steps of 0.02 in ln V), and the shape and atoms relaxed, in the same magnetic order, the pressure changes by +0.40 and −0.37 GPa, which is a bulk modulus of 19.2 GPa. Each 1% of volume changes a by 0.33%, b by 0.31% and c by 0.35%, and the angles too.", "The integral of the spin density's size, which is 0.33 μB per atom, changes by +0.80% when squeezed and by −0.76% when stretched, so d ln m/d ln V is −0.39. The net moment changes by −0.007 and +0.006 μB per formula unit."]}, "run_times": {"this_property": ["r²SCAN relaxation in a fixed cell, 7 runs (10 atoms, 240 k-points, spin-polarised): from 4.4 min (1 step) to 8.3 min (3 steps) on 16 vCPUs (Intel Xeon), summing to 47 min."]}}